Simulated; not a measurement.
{"fragment": "SiH2I", "formula": "SiH2I", "covered_by": "CH3O*, 12 in the cell, or 7.8 a nm²", "face": "NbSi₂(10-12)", "about": "Part of a network of reactions for the thermal atomic layer deposition of NbSi2 on itself. The slab was cut from the crystal at rev-vdW-DF2's lattice (a = 4.810, c = 6.607 Å), and is 7.6 Å thick, with its lowest 52% of atoms held and Si outermost. In rev-vdW-DF2 it had the lowest surface energy, by only 1 to 3%, of 24 endings of 6 low-index faces that aren't polar, each in its smallest cell, at chemical potentials midway between those of the film's equilibria with its two neighbouring solids. In rev-vdW-DF2's tests of this slab with Cl, CO and an adatom, a finer k-mesh than the energies' moved an energy of adsorption by up to 0.006 eV (0.5%), a wider cell (where the site was the same) by 0.01 eV (1.0%), and more held layers by 0.03 eV (2.5%), where the percentages are of those energies' mean size.", "method": "Plane-wave PAW DFT in our DFT code. rev-vdW-DF2 made the structures and vibrations, from starts that learned potentials proposed, and r²SCAN+rVV10, optB88-vdW and RPBE are single points on those structures. optB88-vdW is close kin to rev-vdW-DF2, so their agreement shows little. RPBE has no dispersion, so it binds large fragments too weakly, to the slab and to each other. A star marks what is adsorbed. Energies are electronic, with no zero-point energy unless they say so. PET-MAD ran with D3 dispersion. The slab is Nb27Si60, with its lowest 45 atoms held, in a cell of 1.53 nm² by 25 Å, with a dipole correction. Its k-mesh is 2×2 shifted for structures and 3×3 shifted for energies, which are extrapolated from a Gaussian smearing of 0.2 eV. Each energy had a search for lower electronic states. rev-vdW-DF2's also tested for a magnet, and the other methods have spin only where it found one. In a bond or a structure the slab's atoms are marked (s) and the layer's (l), and z is from the slab's highest atom under the layer alone. Atoms count as bonded within 1.22 times the sum of their covalent radii plus 0.1 Å, and hollows of different stacking aren't told apart. Wavenumbers are with the slab held still, so by the reduced mass the stretch of a bond to one of its atoms is too low, by up to about half where that atom is much the lighter. The layer is held still too, so the stretch of a heavy atom's bond to one of its light atoms can be several times too low. The layer's copies are spectators, and whatever the equation names is added to them. Every structure has that same count, which stay whole on the slab but are arranged anew, and its energy is taken against the layer alone, as its own search arranged it, which needn't be the lowest way. What is added can squeeze the spectators into the rest of a small cell, which can cost more than on a wide face at this coverage. Only a metal atom that is added, bare or in a complex, may bond to spectators, and not if one of its ligands is their like. Any other bond to one counts as another species, and so as another step. Whether such a layer would form, or last at a process's temperature, isn't tested here.", "the_layer_alone_in_rev-vdW-DF2": {"copies_by_their_bonds": {"O to 1 Nb and 1 Si": 9, "O to 1 Si": 3}, "it_rebuilds_the_face": "It moves atoms of the slab by up to about 1.1 Å."}, "known_errors": ["Against 9 binding energies of H, O and small molecules on Ru, Rh and Ir, derived from measurements, the mean absolute error was 0.33 eV (29% of the mean size) in rev-vdW-DF2, 0.49 (43%) in r²SCAN+rVV10, 0.33 (29%) in optB88-vdW and 0.29 (25%) in RPBE. In rev-vdW-DF2, all of them were too strong. RPBE's error is mostly that of NH₃ and two alkanes, which it binds too weakly or not at all. In rev-vdW-DF2, 7 differences between them of over 0.2 eV (0.61 on average) were 25% off, and 100% had the right sign. So rev-vdW-DF2 missed our pass mark (0.2 eV and 25%, with differences under 50% off and 85% right in sign). Trends between faces are barely tested. No measured case had a halogen, a precursor or a large ligand, or was on Mo or a compound.", "That check is of clean faces. Among spectators only two values were checked, water's binding among O on Ru and CO's barrier to burning among O on Rh (with 0.44 of a layer, against the measured 0.5), and the mean absolute error was 0.18 eV (20% of the mean size) in rev-vdW-DF2, 0.33 (37%) in r²SCAN+rVV10, 0.18 (21%) in optB88-vdW and 0.27 (30%) in RPBE. These are too few for a pass.", "A lower arrangement may exist. A fragment that is no step's reactant has seldom had such a start.", "Of 161 random states and tops on covered faces, a search twice as long from another seed found one lower by over 0.1 eV for 29 (18%), by 1.12 eV at most, and only a higher one for 25. It found one for 1 of the 2 that had none.", "In 14 random cases with no spin in the narrower cells, VASP's r²SCAN+rVV10 gave the saddles' heights over their two ends within 0.008 eV of this program's on average (1.0% of their mean size), and 0.04 eV at worst."], "search": "The learned potential PET-MAD relaxed 118 starts, and then 64 changes to the lowest. One more had DFT's state on the clean face, held while the spectators settled. Some were set aside, as it broke up (13 starts); it bonded to a spectator (6 starts); one of the slab's atoms left its site (3 starts); a spectator rose out of contact with the slab (2 starts). Another learned potential relaxed the lowest again. DFT relaxed 5 of the proposed structures.", "reaction": "SiH4(g) + HI(g) → SiH2I* + 1.5 H2(g)", "its_energy_eV": {"covered": {"rev-vdW-DF2": -0.27, "r²SCAN+rVV10": -0.24, "optB88-vdW": -0.11, "RPBE": 1.04, "range": "1.31 eV, 316% of their mean size (0.16 eV without RPBE)", "signs": "differ, but only by RPBE's"}, "clean": {"rev-vdW-DF2": -2.04, "r²SCAN+rVV10": -2.06, "optB88-vdW": -1.86, "RPBE": -1.18}}, "rise_from_the_clean_face_eV": {"rev-vdW-DF2": 1.77, "r²SCAN+rVV10": 1.82, "optB88-vdW": 1.75, "RPBE": 2.22, "range": "0.47 eV, 25% of their mean size (0.07 eV without RPBE)", "signs": "agree"}, "in_rev-vdW-DF2": {"bonded": "Si to 2 Nb and 2 Si; H to 1 Nb (×2)", "bonded_on_the_clean_face": "Si to 2 Nb and 2 Si; H to 1 Nb; I to 1 Nb and 1 Si", "bonds_to_the_slab_Å": {"Si1–Si(s)": [2.47, 2.48], "Si1–Nb(s)": [2.62, 2.64], "H2–Nb(s)": [1.91], "H3–Nb(s)": [1.9]}, "own_bonds_Å": {"Si1–H2": 1.69, "Si1–H3": 1.8, "Si1–I4": 2.61}, "bader_charge_e": -0.79, "bader_charges_e": {"Si1": 0.73, "H2": -0.55, "H3": -0.47, "I4": -0.5}, "work_function_eV": {"the_layer_alone": 2.75, "with_it": 3.19}, "wavenumbers_cm-1": "38 50 88 248 282 330 561 579 741 1225 1430 1473", "to_the_nearest_spectators_Å": ["H3–H(l) 1.90", "H2–H(l) 1.92", "H3–H(l) 2.49"], "structure_Å": "Si1 0.00 0.00 0.32; H2 1.62 -0.40 0.58; H3 0.54 1.72 0.25; I4 -0.23 0.21 2.91; Nb(s) 0.45 1.67 -1.65; Nb(s) 1.85 -1.18 -1.15; Si(s) -2.04 0.64 -0.93; Si(s) -0.53 -2.27 -0.48; H(l) 1.32 2.55 1.76; H(l) 2.71 -0.95 2.06; H(l) -1.35 3.13 1.05"}, "doubts": ["Some of these results are doubtful; see the notes after them."], "notes_on_the_results": {"doubts": ["SiH2I*, with the layer, moves an atom of the slab by about 1.41 Å, so it doesn't simply lie on the face as that was cut.", "In rev-vdW-DF2 2 of 5 starts of SiH2I* didn't stay as they were. The lowest of those became SiH2* + I*, 0.66 eV below the given state, which may be short-lived.", "SiH2I* on the clean face is 0.26 eV higher in rev-vdW-DF2 in the lowest pose found with no bond past the usual limit."]}, "run_times": ["a search for a fragment's layers with the learned potential PET-MAD (197 atoms): 9,747 s on 16 vCPUs (AMD EPYC).", "anneals by molecular dynamics, and relaxations with a learned potential, and not DFT (147 atoms): 68 s on one shared H100.", "relaxations with a learned potential, and not DFT, 2 runs (147 to 151 atoms): 2 s each on one shared H100.", "rev-vdW-DF2 relaxation of a slab in our DFT code, 10 runs (147 to 151 atoms): 142 to 541 s each on 16 vCPUs (AMD EPYC, Intel Xeon).", "rev-vdW-DF2 single point on a slab in our DFT code, with a search for lower electronic states, 3 runs (147 to 151 atoms): 52 to 472 s each on 16 vCPUs (AMD EPYC).", "a search for a fragment's poses with the learned potential PET-MAD (91 atoms): 212 s on 16 vCPUs (AMD EPYC).", "a search for a fragment's poses among spectators with the learned potential PET-MAD (151 atoms): 1,748 s on 16 vCPUs (Intel Xeon).", "a search for spectators' places around a held fragment with the learned potential PET-MAD (151 atoms): 823 s on 16 vCPUs (Intel Xeon).", "r²SCAN+rVV10 single point on a slab in our DFT code, with a search for lower electronic states, 2 runs (147 to 151 atoms): 360 to 534 s each on 16 vCPUs (AMD EPYC, Intel Xeon).", "optB88-vdW single point on a slab in our DFT code, with a search for lower electronic states, 2 runs (147 to 151 atoms): 57 to 86 s each on 16 vCPUs (AMD EPYC).", "RPBE single point on a slab in our DFT code, with a search for lower electronic states, 2 runs (147 to 151 atoms): 43 to 70 s each on 16 vCPUs (AMD EPYC).", "rev-vdW-DF2 force constants of an adsorbate by finite differences in our DFT code (151 atoms): 499 s on 16 vCPUs (Intel Xeon)."]}